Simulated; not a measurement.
{"material": "AgTaO₃/NaTaO₃ on AgTaO₃(001)", "family": "junctions of perovskite oxides", "design": {"substrate": "AgTaO3", "face": "001", "first": "AgTaO3", "second": "NaTaO3"}, "junction": "AgTaO₃/NaTaO₃ on AgTaO₃(001)", "structure": "perovskite", "substrate": "AgTaO₃", "face": "(001)", "method": {"program": "dft", "version": "0.2.0 for most permittivities and relaxations of superlattices", "settings": "PAW at 520 eV. Each layer is relaxed in r²SCAN as a strained bulk crystal. Its band edges are those of a dielectric-dependent hybrid, which is PBE0 with its share of exact exchange set once to the inverse of the layer's electronic permittivity in r²SCAN. r²SCAN adds the shifts from a finer k-mesh and from spin–orbit coupling. The potentials at the atoms of an r²SCAN superlattice line up the two layers, whose middles are held while the interfaces relax, and the barriers are the mean of its two interfaces'."}, "check_against_measurements": {"summary": "The barrier for holes was compared with five measured junctions (Schafranek et al., 2011; Treske et al., 2015; Baniecki et al., 2017; Kim et al., 2019; Hoffmann et al., 2026), which are too few for a verdict. Two of the five are photoemission values that their authors think 0.3 and 0.4 eV too small, and two more junctions were left out since laboratories disagree. Its mean error was 0.58 eV in a value, more than the measured values' mean size of 0.34 eV, and 0.43 eV in a change between two junctions, which beats predicting no change (0.73 eV) only through one of the five. Two barriers calculated as 1.1 eV were measured as 0.16 and 0.30 eV, and one calculated as −0.54 eV as 0.15 eV. HSE06, which hadn't been chosen beforehand, did better on the same five, with 0.37 eV in a value and 0.16 eV in a change. The barrier for electrons did worse than predicting no change, with a mean error of 1.2 eV on six junctions, whose values were derived from valence offsets and gaps, or from tunnelling fits that their authors call underestimates (Kim et al., 2017 and 2019; Cho et al., 2021). Alloys and the gaps are unchecked.", "properties": {"barrier for holes": {"bar": "missed, with too few cases, an error in a change of 0.43 eV, against a bar of 0.35 and 0.73 for predicting no change, and an error in a value of 0.58 eV, against a bar of 0.17", "least_change_taken_as_resolved": "0.75 eV"}}, "failed": {"barrier for electrons": "an error in a change of 0.83 eV, against a bar of 0.13 and 0.27 for predicting no change"}}, "warnings": "An alloy is one small ordered cell, the interfaces are undoped, and the atoms don't vibrate. Whether a layer could be grown, or would relax its strain, separate or take another structure, is untested. Each bulk layer keeps a centre of inversion, so a ferroelectric is calculated unpolarised. The superlattice's free planes can polarise. In five junctions with a titanate, barring their moves in the plane changed the r²SCAN line-up by up to 0.05 eV. Relaxed in the DFT code's r²SCAN, eleven alloys' lattice constants lay from 0.1% below to 0.8% above the interpolated ones, so an alloy's strains can be out by that much. Two B cations in equal amounts are in rock-salt order, whose gap may be far from a random alloy's. The layers share an AO plane at one interface and a BO₂ plane at the other, and the barriers are the mean of the two. Those planes leave no charge even where the cations' valences differ, so any electron gas is left out.", "definitions": "The barrier for electrons is the second layer's conduction edge less the first's, and that for holes is the first's valence edge less the second's. Of the four methods, the last is the result, and the only one that the check against measurements speaks of. The substrate only sets the lattice in the plane. Strain is positive under tension, against a lattice that in an alloy is interpolated linearly between calculated ones.", "barriers_from_the_first_layer_into_the_second_eV": {"r²SCAN": {"electrons": 0.195, "holes": 0.571}, "HSE06": {"electrons": 0.197, "holes": 0.439}, "dielectric-dependent hybrid": {"electrons": 0.311, "holes": 0.719}, "that hybrid with spin–orbit coupling": {"electrons": 0.21, "holes": 0.814}}, "calculated_alignment": "straddling (type I)", "layers": [{"material": "AgTaO₃", "is_an_ordered_model_of_an_alloy": false, "strains_along_the_cell_vectors_in_the_plane_percent": [0.0, 0.0], "principal_strains_in_the_plane_percent": [0.0, 0.0], "strain_along_the_growth_percent": 0.07, "mean_bonds_A": {"Ta–O": 1.99}, "mean_B_O_B_angles_degrees": {"in the plane": 161.3, "across the plane": 162.3}, "electronic_permittivity_r2scan": 5.93, "share_of_exact_exchange": 0.169, "orbitals_of_the_edges_r2scan": {"valence": {"O 2p": 0.436, "Ag 4d": 0.559}, "conduction": {"Ta 5d": 1.0}}, "gap_eV": {"r²SCAN": 2.314, "HSE06": 3.42, "dielectric-dependent hybrid": 3.431, "that hybrid with spin–orbit coupling": 3.324}, "structure_before_relaxing_A": {"symbols": ["O", "O", "O", "O", "O", "O", "O", "O", "O", "O", "O", "O", "Ta", "Ta", "Ta", "Ta", "Ag", "Ag", "Ag", "Ag"], "cell": [[5.554, 0.0, 0.0], [0.0, 5.554, 0.0], [0.0, 0.0, 7.854]], "positions": [[1.24965, 1.52735, -0.196364], [4.02665, 1.24965, 0.196364], [1.52735, 4.30435, -0.196364], [4.30435, 4.02665, 0.196364], [0.277681, 0.0, 1.9635], [2.499319, 2.777, 1.9635], [1.52735, 1.24965, 4.123364], [4.30435, 1.52735, 3.730636], [1.24965, 4.02665, 4.123364], [4.02665, 4.30435, 3.730636], [-0.277681, 0.0, 5.8905], [3.054681, 2.777, 5.8905], [0.0, 0.0, 0.0], [2.777, 2.777, 0.0], [0.0, 0.0, 3.927], [2.777, 2.777, 3.927], [2.777, 0.0, 1.9635], [0.0, 2.777, 1.9635], [2.777, 0.0, 5.8905], [0.0, 2.777, 5.8905]]}, "structure_after_relaxing_A": {"symbols": ["O", "O", "O", "O", "O", "O", "O", "O", "O", "O", "O", "O", "Ta", "Ta", "Ta", "Ta", "Ag", "Ag", "Ag", "Ag"], "cell": [[5.554, 0.0, 0.0], [0.0, 5.554, 0.0], [0.0, 0.131086, 7.859649]], "positions": [[1.218605, 1.688135, 7.64296], [3.995605, 1.219952, 0.21669], [1.558395, 4.465135, 7.64296], [4.335395, 3.996952, 0.21669], [0.306145, 0.032772, 1.964912], [2.470855, 2.809772, 1.964912], [1.558395, 1.285495, 4.146514], [4.335395, 1.622592, 3.713135], [1.218605, 4.062495, 4.146514], [3.995605, 4.399592, 3.713135], [5.247855, 0.098315, 5.894737], [3.083145, 2.875315, 5.894737], [0.0, -0.0, 0.0], [2.777, 2.777, -0.0], [0.0, 0.065543, 3.929825], [2.777, 2.842543, 3.929825], [2.769594, 0.032772, 1.964912], [0.007406, 2.809772, 1.964912], [2.784406, 0.098315, 5.894737], [-0.007406, 2.875315, 5.894737]]}}, {"material": "NaTaO₃", "is_an_ordered_model_of_an_alloy": false, "strains_along_the_cell_vectors_in_the_plane_percent": [1.17, 1.17], "principal_strains_in_the_plane_percent": [1.17, 1.17], "strain_along_the_growth_percent": -0.23, "mean_bonds_A": {"Ta–O": 1.987}, "mean_B_O_B_angles_degrees": {"in the plane": 160.5, "across the plane": 157.3}, "electronic_permittivity_r2scan": 4.75, "share_of_exact_exchange": 0.211, "orbitals_of_the_edges_r2scan": {"valence": {"O 2p": 0.996}, "conduction": {"O 2p": 0.011, "Ta 5d": 0.989}}, "gap_eV": {"r²SCAN": 3.079, "HSE06": 4.057, "dielectric-dependent hybrid": 4.461, "that hybrid with spin–orbit coupling": 4.349}, "structure_before_relaxing_A": {"symbols": ["O", "O", "O", "O", "O", "O", "O", "O", "O", "O", "O", "O", "Ta", "Ta", "Ta", "Ta", "Na", "Na", "Na", "Na"], "cell": [[5.554, 0.0, 0.0], [0.0, 5.554, 0.0], [0.0, 0.0, 7.711189]], "positions": [[1.24965, 1.52735, -0.192756], [4.02665, 1.24965, 0.192756], [1.52735, 4.30435, -0.192756], [4.30435, 4.02665, 0.192756], [0.277735, 0.0, 1.927797], [2.499265, 2.777, 1.927797], [1.24965, 1.52735, 4.04835], [4.02665, 1.24965, 3.662839], [1.52735, 4.30435, 4.04835], [4.30435, 4.02665, 3.662839], [-0.277735, 0.0, 5.783392], [3.054735, 2.777, 5.783392], [0.0, 0.0, 0.0], [2.777, 2.777, 0.0], [0.0, 0.0, 3.855594], [2.777, 2.777, 3.855594], [2.777, 0.0, 1.927797], [0.0, 2.777, 1.927797], [2.777, 0.0, 5.783392], [0.0, 2.777, 5.783392]]}, "structure_after_relaxing_A": {"symbols": ["O", "O", "O", "O", "O", "O", "O", "O", "O", "O", "O", "O", "Ta", "Ta", "Ta", "Ta", "Na", "Na", "Na", "Na"], "cell": [[5.554, 0.0, 0.0], [0.0, 5.554, 0.0], [0.0, 0.0, 7.747046]], "positions": [[1.247554, 1.528149, 7.473379], [4.024554, 1.248851, 0.273667], [1.529446, 4.305149, 7.473379], [4.306446, 4.025851, 0.273667], [0.385349, 0.054433, 1.936762], [2.391651, 2.831433, 1.936762], [1.247554, 1.528149, 4.14719], [4.024554, 1.248851, 3.599856], [1.529446, 4.305149, 4.14719], [4.306446, 4.025851, 3.599856], [5.168651, -0.054433, 5.810285], [3.162349, 2.722567, 5.810285], [0.0, -0.0, -0.0], [2.777, 2.777, -0.0], [0.0, -0.0, 3.873523], [2.777, 2.777, 3.873523], [2.806882, -0.098601, 1.936762], [-0.029882, 2.678399, 1.936762], [2.747118, 0.098601, 5.810285], [0.029882, 2.875601, 5.810285]]}}], "superlattice": {"thicknesses_A": {"AgTaO₃": 21.6, "NaTaO₃": 25.2}, "atoms_held": [1, 3, 6, 8, 11, 14, 17, 20, 23, 26, 29, 31, 34, 36, 39, 42, 45, 48, 51, 53, 56, 59, 63, 66, 70, 73, 76, 79, 82, 85, 89, 92, 95, 98, 102, 105, 108, 111, 115, 118], "structure_before_relaxing_A": {"symbols": ["O", "O", "O", "O", "O", "O", "O", "O", "O", "O", "O", "O", "O", "O", "O", "O", "O", "O", "O", "O", "O", "O", "O", "O", "O", "O", "O", "O", "O", "O", "O", "O", "O", "Ta", "Ta", "Ta", "Ta", "Ta", "Ta", "Ta", "Ta", "Ta", "Ta", "Ta", "Ag", "Ag", "Ag", "Ag", "Ag", "Ag", "Ag", "Ag", "Ag", "Ag", "Ag", "O", "O", "O", "O", "O", "O", "O", "O", "O", "O", "O", "O", "O", "O", "O", "O", "O", "O", "O", "O", "O", "O", "O", "O", "O", "O", "O", "O", "O", "O", "O", "O", "O", "O", "O", "O", "O", "O", "O", "Ta", "Ta", "Ta", "Ta", "Ta", "Ta", "Ta", "Ta", "Ta", "Ta", "Ta", "Ta", "Ta", "Na", "Na", "Na", "Na", "Na", "Na", "Na", "Na", "Na", "Na", "Na", "Na", "Na"], "cell": [[5.554, 0.0, 0.0], [0.0, 5.554, 0.0], [0.0, 0.360487, 46.791934]], "positions": [[1.218605, 1.917535, 46.575245], [1.218605, 1.688135, 7.64296], [1.218605, 1.819221, 15.502609], [3.995605, 1.351038, 8.076339], [3.995605, 1.482124, 15.935988], [1.558395, 4.694535, 46.575245], [1.558395, 4.465135, 7.64296], [1.558395, 4.596221, 15.502609], [4.335395, 4.128038, 8.076339], [4.335395, 4.259124, 15.935988], [0.306145, 0.032772, 1.964912], [0.306145, 0.163858, 9.824561], [0.306145, 0.294944, 17.68421], [2.470855, 2.809772, 1.964912], [2.470855, 2.940858, 9.824561], [2.470855, 3.071944, 17.68421], [1.558395, 1.285495, 4.146514], [1.558395, 1.416581, 12.006163], [1.558395, 1.547667, 19.865812], [4.335395, 1.622592, 3.713135], [4.335395, 1.753678, 11.572784], [4.335395, 1.884764, 19.432433], [1.218605, 4.062495, 4.146514], [1.218605, 4.193581, 12.006163], [1.218605, 4.324667, 19.865812], [3.995605, 4.399592, 3.713135], [3.995605, 4.530678, 11.572784], [3.995605, 4.661764, 19.432433], [5.247855, 0.098315, 5.894737], [5.247855, 0.229401, 13.754386], [3.083145, 2.875315, 5.894737], [3.083145, 3.006401, 13.754386], [3.083145, 3.137487, 21.614035], [0.0, -0.0, -0.0], [0.0, 0.131086, 7.859649], [0.0, 0.262172, 15.719298], [2.777, 2.908086, 7.859649], [2.777, 3.039172, 15.719298], [0.0, 0.065543, 3.929825], [0.0, 0.196629, 11.789474], [0.0, 0.327715, 19.649123], [2.777, 2.842543, 3.929825], [2.777, 2.973629, 11.789474], [2.777, 3.104715, 19.649123], [2.769594, 0.032772, 1.964912], [2.769594, 0.163858, 9.824561], [2.769594, 0.294944, 17.68421], [0.007406, 2.809772, 1.964912], [0.007406, 2.940858, 9.824561], [0.007406, 3.071944, 17.68421], [2.784406, 0.098315, 5.894737], [2.784406, 0.229401, 13.754386], [5.546594, 2.875315, 5.894737], [5.546594, 3.006401, 13.754386], [5.546594, 3.137487, 21.614035], [1.247554, 1.888636, 23.277129], [1.247554, 1.888636, 31.024175], [1.247554, 1.888636, 38.771221], [4.024554, 1.609338, 23.824463], [4.024554, 1.609338, 31.571509], [4.024554, 1.609337, 39.318555], [4.024554, 1.248851, 0.273667], [1.529446, 4.665636, 23.277129], [1.529446, 4.665636, 31.024175], [1.529446, 4.665636, 38.771221], [4.306446, 4.386338, 23.824463], [4.306446, 4.386338, 31.571509], [4.306446, 4.386338, 39.318555], [4.306446, 4.025851, 0.273667], [0.385349, 0.41492, 25.487558], [0.385349, 0.41492, 33.234604], [0.385349, 0.41492, 40.98165], [2.391651, 3.191919, 25.487558], [2.391651, 3.19192, 33.234604], [2.391651, 3.19192, 40.98165], [1.247554, 1.888636, 27.697986], [1.247554, 1.888636, 35.445032], [1.247554, 1.888635, 43.192078], [4.024554, 1.609338, 27.150652], [4.024554, 1.609338, 34.897698], [4.024554, 1.609338, 42.644744], [1.529446, 4.665636, 27.697986], [1.529446, 4.665636, 35.445032], [1.529446, 4.665636, 43.192078], [4.306446, 4.386338, 27.150652], [4.306446, 4.386338, 34.897698], [4.306446, 4.386338, 42.644744], [5.168651, 0.306053, 21.614035], [5.168651, 0.306053, 29.361081], [5.168651, 0.306053, 37.108127], [5.168651, 5.860054, 44.855173], [3.162349, 3.083054, 29.361081], [3.162349, 3.083054, 37.108127], [3.162349, 3.083054, 44.855173], [-0.0, 0.360486, 23.550796], [-0.0, 0.360486, 31.297842], [-0.0, 0.360486, 39.044888], [2.777, 3.137487, 23.550796], [2.777, 3.137486, 31.297842], [2.777, 3.137487, 39.044888], [2.777, 2.777, -0.0], [-0.0, 0.360486, 27.424319], [-0.0, 0.360486, 35.171365], [-0.0, 0.360486, 42.918411], [2.777, 3.137486, 27.424319], [2.777, 3.137487, 35.171365], [2.777, 3.137486, 42.918411], [2.806882, 0.261885, 25.487558], [2.806882, 0.261885, 33.234604], [2.806882, 5.815886, 40.98165], [5.524118, 3.038886, 25.487558], [5.524118, 3.038886, 33.234604], [5.524118, 3.038886, 40.98165], [2.747118, 0.459088, 21.614035], [2.747118, 0.459088, 29.361081], [2.747118, 0.459088, 37.108127], [2.747118, 0.459088, 44.855173], [0.029882, 3.236088, 29.361081], [0.029882, 3.236088, 37.108127], [0.029882, 3.236088, 44.855173]]}, "structure_after_relaxing_A": {"symbols": ["O", "O", "O", "O", "O", "O", "O", "O", "O", "O", "O", "O", "O", "O", "O", "O", "O", "O", "O", "O", "O", "O", "O", "O", "O", "O", "O", "O", "O", "O", "O", "O", "O", "Ta", "Ta", "Ta", "Ta", "Ta", "Ta", "Ta", "Ta", "Ta", "Ta", "Ta", "Ag", "Ag", "Ag", "Ag", "Ag", "Ag", "Ag", "Ag", "Ag", "Ag", "Ag", "O", "O", "O", "O", "O", "O", "O", "O", "O", "O", "O", "O", "O", "O", "O", "O", "O", "O", "O", "O", "O", "O", "O", "O", "O", "O", "O", "O", "O", "O", "O", "O", "O", "O", "O", "O", "O", "O", "O", "Ta", "Ta", "Ta", "Ta", "Ta", "Ta", "Ta", "Ta", "Ta", "Ta", "Ta", "Ta", "Ta", "Na", "Na", "Na", "Na", "Na", "Na", "Na", "Na", "Na", "Na", "Na", "Na", "Na"], "cell": [[5.554, 0.0, 0.0], [0.0, 5.554, 0.0], [0.0, 0.360487, 46.791934]], "positions": [[1.21961, 1.907215, 46.509646], [1.218605, 1.688135, 7.64296], [1.219321, 1.818579, 15.503111], [3.995605, 1.351038, 8.076339], [3.995511, 1.482768, 15.94204], [1.556848, 4.684187, 46.509587], [1.558395, 4.465135, 7.64296], [1.556407, 4.593895, 15.49559], [4.335395, 4.128038, 8.076339], [4.33505, 4.25905, 15.938587], [0.32733, 0.023733, 1.965264], [0.306145, 0.163858, 9.824561], [0.31621, 0.288148, 17.684743], [2.449348, 2.800706, 1.965277], [2.470855, 2.940858, 9.824561], [2.458384, 3.081946, 17.684061], [1.555194, 1.284665, 4.15388], [1.558395, 1.416581, 12.006163], [1.564224, 1.546281, 19.893348], [4.334253, 1.61693, 3.70475], [4.335395, 1.753678, 11.572784], [4.341668, 1.889078, 19.424933], [1.221662, 4.061703, 4.153872], [1.218605, 4.193581, 12.006163], [1.248066, 4.35212, 19.906172], [3.996589, 4.393891, 3.704689], [3.995605, 4.530678, 11.572784], [3.979446, 4.681333, 19.445443], [5.24431, 0.096384, 5.893987], [5.247855, 0.229401, 13.754386], [3.086594, 2.873413, 5.893995], [3.083145, 3.006401, 13.754386], [3.114469, 3.146162, 21.598565], [-0.006163, 0.093565, 0.002041], [0.0, 0.131086, 7.859649], [0.003271, 0.26509, 15.721129], [2.777, 2.908086, 7.859649], [2.780057, 3.042011, 15.718216], [-0.0, 0.056755, 3.929137], [0.0, 0.196629, 11.789474], [-0.012642, 0.270224, 19.65262], [2.776597, 2.83372, 3.929174], [2.777, 2.973629, 11.789474], [2.772512, 3.037647, 19.646088], [2.768428, 0.043719, 1.963414], [2.769594, 0.163858, 9.824561], [2.767295, 0.280074, 17.680466], [0.008246, 2.820781, 1.963353], [0.007406, 2.940858, 9.824561], [0.007752, 3.064557, 17.68818], [2.78432, 0.094481, 5.894063], [2.784406, 0.229401, 13.754386], [5.54653, 2.871483, 5.89408], [5.546594, 3.006401, 13.754386], [5.549294, 3.094761, 21.606648], [1.222509, 1.925409, 23.314822], [1.247554, 1.888636, 31.024175], [1.250006, 1.881666, 38.775073], [3.997856, 1.593384, 23.817727], [4.024554, 1.609338, 31.571509], [4.02282, 1.605337, 39.313991], [3.967359, 1.184163, 0.209822], [1.576517, 4.721136, 23.327361], [1.529446, 4.665636, 31.024175], [1.525983, 4.658372, 38.77518], [4.319979, 4.385753, 23.832769], [4.306446, 4.386338, 31.571509], [4.307139, 4.382586, 39.314223], [4.363122, 3.961189, 0.209851], [0.367186, 0.451577, 25.485709], [0.385349, 0.41492, 33.234604], [0.374543, 0.398504, 40.984457], [2.407072, 3.21426, 25.486345], [2.391651, 3.19192, 33.234604], [2.401894, 3.175148, 40.984447], [1.22723, 1.91424, 27.691798], [1.247554, 1.888636, 35.445032], [1.223525, 1.910803, 43.185937], [4.003033, 1.595, 27.156483], [4.024554, 1.609338, 34.897698], [4.001639, 1.586663, 42.662613], [1.549433, 4.690989, 27.685906], [1.529446, 4.665636, 35.445032], [1.553057, 4.687845, 43.18573], [4.327441, 4.372128, 27.15234], [4.306446, 4.386338, 34.897698], [4.328911, 4.363649, 42.662436], [5.210884, 0.362607, 21.600035], [5.172885, 0.315134, 29.359845], [5.168651, 0.306053, 37.108127], [5.192861, 5.836156, 44.860318], [3.158677, 3.094983, 29.360188], [3.162349, 3.083054, 37.108127], [3.137679, 3.059262, 44.860303], [0.01948, 0.269519, 23.549595], [0.0, 0.360486, 31.297842], [-0.00612, 0.401929, 39.044997], [2.776536, 3.048924, 23.555588], [2.777, 3.137486, 31.297842], [2.78362, 3.178774, 39.045216], [2.782745, 2.870545, 0.00205], [0.007129, 0.300771, 27.421101], [0.0, 0.360486, 35.171365], [-0.008687, 0.434265, 42.923083], [2.769561, 3.07698, 27.422785], [2.777, 3.137487, 35.171365], [2.784963, 3.211267, 42.923116], [2.81191, 0.177774, 25.48199], [2.806882, 0.261885, 33.234604], [2.786444, 5.885873, 40.98128], [5.522844, 2.952479, 25.487382], [5.524118, 3.038886, 33.234604], [5.544439, 3.108982, 40.981213], [2.785931, 0.220618, 21.554878], [2.756686, 0.426903, 29.364887], [2.747118, 0.459088, 37.108127], [2.748186, 0.555003, 44.857779], [0.019878, 3.205179, 29.366311], [0.029882, 3.236088, 37.108127], [0.028223, 3.332078, 44.857899]]}}, "run_times": ["r²SCAN relaxation of a strained layer in the DFT code, 4 runs (20 atoms): 20 to 58 s each on 16 vCPUs (AMD EPYC, Intel Xeon).", "r²SCAN bands and permittivity of a strained layer in the DFT code, 2 runs (20 atoms): 58 to 118 s each on 16 vCPUs (AMD EPYC, Intel Xeon).", "r²SCAN, HSE06, dielectric-dependent hybrid and spin–orbit levels of a strained layer in the DFT code, 2 runs (20 atoms): 88 to 158 s each on 16 vCPUs (AMD EPYC).", "r²SCAN relaxation of the superlattice (120 atoms): 376 s on 16 vCPUs (Intel Xeon)."]}